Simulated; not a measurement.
{"step": "SiH2CH3* → SiHCH3* + H*", "face": "tetragonal MoSi₂(110)", "about": "Part of a network of reactions for the thermal atomic layer deposition of MoSi2 on itself. The slab was cut from the crystal at rev-vdW-DF2's lattice (a = 3.215, c = 7.867 Å), and is 6.8 Å thick, with its lowest 50% of atoms held and Mo and Si outermost. In rev-vdW-DF2 its surface energy is 8% above that of the lowest face that was tried, (112), at chemical potentials midway between those of the film's equilibria with its two neighbouring solids. In rev-vdW-DF2's tests of this slab with Cl, CO and an adatom, a finer k-mesh than the energies' moved an energy of adsorption by up to 0.005 eV (0.2%), a wider cell (where the site was the same) by 0.007 eV (0.3%), and more held layers by 0.04 eV (2.1%), where the percentages are of those energies' mean size. The film is taken to be this form of the crystal, though it may grow in another, or be amorphous.", "method": "Plane-wave PAW DFT in our DFT code. rev-vdW-DF2 made the structures and vibrations, from starts that learned potentials proposed, and r²SCAN+rVV10, optB88-vdW and RPBE are single points on those structures. optB88-vdW is close kin to rev-vdW-DF2, so their agreement shows little, and RPBE has no dispersion, so it binds large fragments too weakly. A star marks what is adsorbed. Each fragment is alone in its cell on a clean face, where a film that grows is crowded and rough. Energies are electronic, with no zero-point energy unless they say so. The slab is Mo28Si56, with its lowest 42 atoms held, in a cell of 1.25 nm² by 25 Å, with a dipole correction. Its k-mesh is 2×2 shifted for structures and 3×3 for energies, which are extrapolated from a Gaussian smearing of 0.2 eV. Each energy had a search for lower electronic states. rev-vdW-DF2's also tested for a magnet, and the other methods have spin only where it found one. Wavenumbers are with the slab held still, so by the reduced mass the stretch of a bond to one of its atoms is too low, by up to about half where that atom is much the lighter. Reactants and products are each at their lowest found, and apart, from runs that aren't among those timed here. Atoms count as bonded within 1.22 times the sum of their covalent radii plus 0.1 Å, and hollows of different stacking aren't told apart.", "search": "The learned potential PET-MAD began 18 scans and 40 guesses with the bonds half made, and refined the lowest, which it also tried at 24 other places. Another learned potential climbed from 32 copies of the lowest tops. DFT tried 3 of the lowest paths, and a lower one may exist. Moves between sites and conformers are taken to be faster than the step. One calculator jumped between all these structures, which is the likely cause of any warning on its trajectory's energy.", "known_errors": ["Against 15 barriers of small molecules on Ru, Rh, Ir and NiAl, derived from measurements (three are those of functionals that match molecular beams, one of them RPBE), the mean absolute error was 0.41 eV (46% of the mean size) in rev-vdW-DF2, 0.50 (55%) in r²SCAN+rVV10, 0.35 (39%) in optB88-vdW and 0.16 (18%) in RPBE. On average rev-vdW-DF2 put the 7 from the gas 0.56 eV (77%) too low, the 5 splittings on the surface 0.29 eV (31%) too low and the 3 recombinations 0.28 eV (22%) too high. In rev-vdW-DF2, 29 differences between them of over 0.2 eV (0.87 on average) were 58% off, and 86% had the right sign. So rev-vdW-DF2 missed our pass mark (0.2 eV and 25%, with differences under 50% off and 85% right in sign). RPBE met it. Trends between faces are barely tested. No measured case had a halogen, a precursor or a large ligand, or was on Mo or a silicide.", "A random 162 steps were searched again on PET-MAD alone, about three times as hard and from another seed. In rev-vdW-DF2 its top was over 0.1 eV lower (about 14% of a typical barrier) in 24, and that much higher in 11. Only 10 of the lower ones were converged saddles that lead to the products, and those were at most 0.5 eV lower.", "As a test of the program alone, VASP made r²SCAN+rVV10 single points on the same structures for 1099 steps of smaller fragments without spin. Its barriers differed from our DFT code's by a mean 0.004 eV (0.6% of their mean size), and by at most 0.03."], "outcome": "The top is a saddle that was converged on DFT's forces, with a negative curvature along its mode. DFT relaxations from its two sides gave the structures before and after it. Those could stop at 0.05 eV/Å, so either may be a shelf and no true minimum.", "top_above_the_reactants_eV": {"rev-vdW-DF2": 0.24, "r²SCAN+rVV10": 0.2, "optB88-vdW": 0.28, "RPBE": 0.29, "range": "0.09 eV, 36% of their mean size (0.08 eV without RPBE)"}, "reaction_energy_eV": {"rev-vdW-DF2": -0.3, "r²SCAN+rVV10": -0.38, "optB88-vdW": -0.24, "RPBE": -0.26, "range": "0.14 eV, 47% of their mean size (0.14 eV without RPBE)", "signs": "agree"}, "rates": {"about": "By transition-state theory, at kT/h over the highest in free energy of the top and the two sides, with no tunnelling, diffusion or count of equivalent paths. Where two fragments meet, a constant is per site, and is to be multiplied by both coverages. The adsorbate's atoms vibrate harmonically on a rigid slab, with imaginary modes and those under 50 cm⁻¹ raised to that, which understates the entropy of what is loosely bound.", "°C": [200, 300, 400], "forward": {"rev-vdW-DF2_zero_point_change_to_the_top_eV": -0.07, "rev-vdW-DF2_prefactor_over_the_top_at_300_°C_per_s": "6.7e+12", "log10_rate_constant_per_s": {"rev-vdW-DF2": [11.0, 11.4, 11.6], "r²SCAN+rVV10": [11.4, 11.7, 11.9], "optB88-vdW": [10.5, 11.0, 11.3], "RPBE": [10.5, 10.9, 11.3], "range": [0.9, 0.8, 0.6], "range_without_RPBE": [0.9, 0.7, 0.6]}}, "backward": {"rev-vdW-DF2_zero_point_change_to_the_top_eV": 0.01, "rev-vdW-DF2_prefactor_over_the_top_at_300_°C_per_s": "4.1e+12", "log10_rate_constant_per_s": {"rev-vdW-DF2": [6.7, 7.7, 8.5], "r²SCAN+rVV10": [6.3, 7.4, 8.2], "optB88-vdW": [6.9, 7.9, 8.6], "RPBE": [6.6, 7.7, 8.4], "range": [0.6, 0.5, 0.4], "range_without_RPBE": [0.6, 0.5, 0.4]}}}, "in_rev-vdW-DF2": {"apart": {"SiH2CH3*": "Si to 1 Mo and 1 Si; H to 1 Mo", "SiHCH3*": "Si to 1 Mo and 2 Si; H to 1 Mo", "H*": "H to 1 Mo"}, "along_the_path": {"before": {"eV_against_the_top_on_the_structures_mesh": -0.24, "parting_Si5–H6_Å": 1.69, "bonded": "Si to 1 Mo and 2 Si; H to 1 Mo"}, "top": {"eV_against_the_top_on_the_structures_mesh": 0.0, "parting_Si5–H6_Å": 2.77, "bonded": "Si to 2 Mo and 2 Si; H to 1 Mo"}, "after": {"eV_against_the_top_on_the_structures_mesh": -0.05, "parting_Si5–H6_Å": 3.61, "bonded": "Si to 1 Mo and 2 Si; H to 1 Mo"}}, "at_the_top": {"bonds_to_the_slab_Å": {"Si5–Si(s)": [2.46, 2.46], "Si5–Mo(s)": [2.75, 3.02], "H6–Mo(s)": [1.76]}, "own_bonds_Å": {"C1–H2": 1.1, "C1–H3": 1.1, "C1–H4": 1.1, "C1–Si5": 1.9, "Si5–H7": 1.51}, "bader_charge_e": -0.39, "bader_charges_e": {"C1": -0.67, "H2": 0.0, "H3": 0.03, "H4": 0.02, "Si5": 1.18, "H6": -0.32, "H7": -0.63}, "work_function_eV": {"clean": 4.45, "with_it": 4.5}, "d_band_centre_of_the_bonded_atoms_when_clean_eV": -0.11, "largest_move_of_a_slab_atom_Å": 0.21, "wavenumbers_cm-1": "36i 95 106 130 184 268 334 360 499 622 652 736 865 1208 1391 1393 1679 2001 2932 3010 3025", "structure_Å": "C1 0.00 0.00 3.20; H2 0.99 -0.23 2.78; H3 0.06 0.96 3.74; H4 -0.28 -0.80 3.90; Si5 -1.34 0.11 1.86; H6 -0.85 2.83 1.69; H7 -2.60 0.52 2.59; Si(s) 0.09 0.06 -0.14; Si(s) -2.68 0.59 -0.15; Mo(s) -1.70 -1.84 -0.05; Mo(s) -0.88 2.44 -0.02"}}, "run_times": ["a search for a fragment's poses with the learned potential PET-MAD (91 atoms): 222 s on 16 vCPUs (AMD EPYC).", "a search for a step's saddles with the learned potential PET-MAD (91 atoms): 663 s on 16 vCPUs (AMD EPYC).", "rev-vdW-DF2 search for a saddle and its ends in our DFT code, with the learned potential PET-MAD choosing the steps, 2 runs (91 atoms): 262 to 938 s each on 16 vCPUs (Intel Xeon).", "rev-vdW-DF2 relaxation of a slab in our DFT code (84 atoms): 23 s on 16 vCPUs (AMD EPYC).", "rev-vdW-DF2 single point on a slab in our DFT code, with a search for lower electronic states, 3 runs (84 to 91 atoms): 23 to 313 s each on 16 vCPUs (AMD EPYC).", "r²SCAN+rVV10 single point on a slab in our DFT code, with a search for lower electronic states, 2 runs (84 to 91 atoms): 89 to 116 s each on 16 vCPUs (AMD EPYC).", "optB88-vdW single point on a slab in our DFT code, with a search for lower electronic states, 2 runs (84 to 91 atoms): 34 to 60 s each on 16 vCPUs (AMD EPYC).", "RPBE single point on a slab in our DFT code, with a search for lower electronic states, 2 runs (84 to 91 atoms): 37 to 42 s each on 16 vCPUs (AMD EPYC).", "searches for saddles and their ends with a learned potential, and not DFT (91 atoms): 14 s on one shared H100.", "rev-vdW-DF2 force constants of an adsorbate by finite differences in our DFT code, 2 runs (91 atoms): 311 to 736 s each on 16 vCPUs (AMD EPYC, Intel Xeon)."]}